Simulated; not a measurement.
{"formula": "Pt2AuZn", "space_group": "P4/mmm", "property": "relaxed structure and formation energy", "method": {"name": "r²SCAN", "program": "our DFT code", "known_error": "On alloys and other crystals with few anions or none in our tests, it missed measured formation enthalpies by 0.05 eV per atom and volumes by 1.5% on average. Its competing phases and elements may have used any of our builds. Put on one zero, their energies agreed within 0.13 meV per atom in nine of ten, but about one magnetic run in fifty ended in another state."}, "notes": ["A learned potential took the relaxation's first steps, and DFT finished it. No distortion of lower symmetry was looked for, except any that an order of spins or orbitals brings, so the crystal may be unstable against one.", "The values with spin–orbit coupling rest on a further run, with no atom moved. All the others leave it out. In our tests on six compounds, our DFT code and VASP differed by 0.01 eV per atom on average in the coupling's effect on the formation energy.", "The hull is built from a list of measured and predicted phases of these elements, in the same method. Most of those were relaxed by a learned potential and then loosely by DFT, which in a few left the potential's cell as it was.", "In our tests the cohesive energies of 22 transition metals missed by 0.4 eV per atom on average, and a compound carries its elements' errors in proportion.", "The states at the Fermi level are averaged over about 0.1 eV.", "The formation energy is relative to fcc Pt, fcc Au and hcp Zn."], "values": {"formation_energy_eV_per_atom": -0.306, "energy_above_hull_meV_per_atom": 34, "cohesive_energy_eV_per_atom": 4.37, "band_gap_eV": 0.0, "states_at_fermi_level_per_eV_per_atom": 0.35, "unenhanced_sommerfeld_coefficient_mJ_per_K2_per_mol_of_atoms": 0.83, "density_g_per_cm3": 17.76, "volume_Å3_per_atom": 15.26, "magnetic_order": "none", "formation_energy_with_spin_orbit_eV_per_atom": -0.284, "band_gap_with_spin_orbit_eV": 0.0, "states_at_fermi_level_with_spin_orbit_per_eV_per_atom": 0.38, "dimensions_of_bonding": 3, "is_polar": false, "nearest_neighbours_Å": {"Pt–Zn": 2.63, "Au–Au": 2.85}, "neighbours": {"Pt": "4 Zn at 2.63 Å, 4 Pt at 2.85 Å and 4 Au at 2.88 Å [cuboctahedron]", "Au": "4 Au at 2.85 Å and 8 Pt at 2.88 Å [cuboctahedron]", "Zn": "8 Pt at 2.63 Å and 4 Zn at 2.85 Å [cuboctahedron]"}, "shortest_distances_of_other_pairs_Å": {"Au–Zn": 3.75}, "lowest_mixture_of_other_formulas": [{"formula": "Pt3Zn", "space_group": "Pm-3m", "share_of_atoms": 0.5, "formation_energy_eV_per_atom": -0.364, "structure_is_from": "the Materials Project"}, {"formula": "PtZn", "space_group": "P4/mmm", "share_of_atoms": 0.25, "formation_energy_eV_per_atom": -0.632, "structure_is_from": "the Materials Project"}, {"formula": "Au", "share_of_atoms": 0.25}], "energy_above_that_mixture_meV_per_atom": 34}, "structure": {"cell": {"a": 2.851, "c": 7.505}, "sites": [["Pt", "2g", 0, 0, 0.2747], ["Au", "1c", 0.5, 0.5, 0], ["Zn", "1d", 0.5, 0.5, 0.5]], "relaxed_in": "r²SCAN", "before_relaxation": {"source": "a calculated one, made by putting other elements into a structure from the Materials Project or the Crystallography Open Database and relaxing it with the learned potential PET-OMat", "space_group": "P4/mmm", "cell": {"a": 2.878, "c": 7.556}, "sites": [["Pt", "2g", 0, 0, 0.2725], ["Au", "1c", 0.5, 0.5, 0], ["Zn", "1d", 0.5, 0.5, 0.5]]}}, "notes_on_the_results": {"notes": ["Another structure of this formula, one built by analogy in space group Fm-3m, lies 101 meV per atom above the crystal.", "No lower state came from starting with parallel spins."]}, "run_times": {"relaxation_and_ground_state": ["The learned potential PET-MAD, first guess at the structure, which DFT may not use (4 atoms): 8 s on 4 vCPUs (Intel Xeon).", "Our DFT code, r²SCAN single point, 4 runs (4 atoms): from 3 s (486 k-points, light settings) to 6 s (486 k-points, spin-polarised, light settings) on 4 vCPUs, summing to 20 s.", "Our DFT code, r²SCAN relaxation, 2 runs (4 atoms, 7 steps): 21 s (588 k-points) and 35 s (3,468 k-points) on 4 vCPUs (Intel Xeon).", "Our DFT code, r²SCAN single point with band energies (4 atoms, 726 k-points, bands at 288 k-points): 30 s on 4 vCPUs (AMD EPYC 7R43).", "Our DFT code, r²SCAN single point with density of states (4 atoms, 2,250 k-points): 28 s on 4 vCPUs (Intel Xeon Platinum 8259CL).", "Our DFT code, r²SCAN+SOC single point with density of states (4 atoms, 2,250 k-points): 4 s on one H100 GPU.", "Together these used 9.5 vCPU-minutes and 4 s of an H100."]}}